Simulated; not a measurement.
{"formula": "BaDy2NiO5", "space_group": "Immm", "property": "refractive index and optical absorption", "method": {"name": "r²SCAN+U by independent particles, moved to HSE06's gap, without excitons, local fields, phonons or spin–orbit coupling", "program": "our DFT code", "known_error": "We have no test on magnets or with 4f electrons held in the core, and in our tests on 54 other crystals with direct gaps over 1.2 eV, it missed the refractive index measured below the gap by 3% on average."}, "notes": ["In a magnet one shift for all transitions is crude, and those within an ion's own shell, which colour many such crystals, are missing. The 4f electrons of Dy are held in the core, so every transition from or to them is missing, and the real crystal can absorb light below these onsets.", "The onsets share the error of HSE06's gap. In our tests on 44 magnetic insulators of 3d metals, HSE06 missed the measured gap, mostly an edge of absorption, by 0.7 eV on average, and was usually too wide.", "The remaining notes are on the crystal's structure and ground state.", "Dy is calculated as trivalent, with its 4f electrons held in the core, so their moment and levels are left out. Its PAW file is pslibrary's, regenerated with an added f projector that was set by agreement with VASP.", "In our tests on oxides of divalent Mn or Ni, the gap in r²SCAN with a U was mostly too narrow, by up to 1.8 eV.", "r²SCAN+U can choose the wrong magnetic order, or give one to a crystal that really has none."], "caution": "Some of these results are doubtful; see the notes after them.", "structure": {"cell": {"a": 3.765, "b": 5.754, "c": 11.338}, "sites": [["Ba", "2a", 0, 0, 0], ["Dy", "4j", 0.5, 0, 0.2971], ["Ni", "2c", 0.5, 0.5, 0], ["O", "2d", 0.5, 0, 0.5], ["O", "8l", 0, 0.2399, 0.3505]], "relaxed_in": "r²SCAN+U (U = 2.4 eV on Ni)", "starting_structure": "a measured one from the Crystallography Open Database"}, "values": {"refractive_index_at_long_wavelengths": 2.02, "electronic_permittivity": 4.09, "refractive_index_at_589_nm": 2.06, "refractive_index_at_589_nm_by_polarisation": {"along a": 2.06, "along b": 2.05, "along c": 2.08}, "birefringence_at_long_wavelengths": 0.033, "birefringence_at_589_nm": 0.037, "abbe_number": 36, "onset_of_direct_absorption_at_1_per_μm_eV": 4.57, "onset_above_band_gap_eV": 0.94, "onset_of_direct_absorption_at_10_per_μm_eV": 5.06, "direct_absorption_at_589_nm_per_μm": 0, "efficiency_of_an_ideal_solar_cell_0.5_μm_thick_by_direct_absorption_percent": 0.0}, "ground_state": {"method": "r²SCAN+U", "program": "our DFT code", "energy_above_hull_meV_per_atom": 5, "magnetic_order_without_4f_moments": "antiferromagnetic"}, "notes_on_the_results": {"notes": ["Every transition is moved up by 0.91 eV, which makes the least direct gap 3.85 eV, as in HSE06. The band gap in HSE06 is 3.63 eV, and without phonons nothing is absorbed between the two.", "The transition across r²SCAN+U's least direct gap is forbidden or nearly so: its Kane energy 2|p|²/m is under 0.01 eV. No transition at that point up to 3.0 eV higher has a mean Kane energy of 1 eV.", "Direct absorption that is under 1 per μm, but can still matter in a thick piece, begins at the least direct gap of 3.85 eV.", "Some polarisation reaches 1 per μm at 4.40 eV, and at 4.62 eV all of them do, a spread of 0.22 eV. By axis, it is first reached at 4.40 eV along a, 4.60 eV along b and 4.59 eV along c.", "Up to 11 eV, the mean ε₂, smoothed, has peaks of 5.1 at 8.3 eV and 5.8 at 9.5 eV.", "The order of its spins splits polarisations that the given structure makes alike, so the spread of the onsets is unsure, and the birefringence may owe something to that order."]}, "run_times": {"this_property": ["Our DFT code, HSE06 single point with band energies (18 atoms, 30 k-points, bands at 4 k-points, spin-polarised): 4.2 min on 16 vCPUs (AMD EPYC).", "Our DFT code, r²SCAN+U single point with independent-particle optics, 2 runs (18 atoms, 200 k-points, spin-polarised): 34 s (1 k-point for the optics, 69 empty bands) and 13 min (94 empty bands) on 16 vCPUs (AMD EPYC).", "Together these used 4.8 vCPU-hours."]}}